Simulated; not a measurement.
{"formula": "Sr2GdCu2RuO8", "space_group": "P4/mmm", "property": "magnetic ordering temperature, exchange couplings and magnons", "method": {"name": "r²SCAN linear response, with a classical Monte Carlo", "program": "The DFT code and UppASD 6.0.2", "known_error": "On insulators it came within a fifth of the measured ordering temperature for 10 of 16 in our first test, but within a quarter for only 3 of 11 in a second, where it gave 0.5 to 5 times the measured one."}, "notes": ["These values belong to the calculated collinear order, which may well not be the real one, and another order would have others.", "The spins are turned slightly, with all the electrons free to relax, and the energy is mapped on E = −Σ J e·e over pairs of unit vectors, so a positive J favours parallel spins.", "The response is on a k-mesh of 243 points, with 292 empty bands and a smearing of 0.1 eV.", "The response leaves out the U with which the crystal was relaxed.", "The Curie–Weiss temperature is much rougher than an ordering temperature, and can have the wrong sign where couplings compete.", "An element's sites are numbered as they come in the structure.", "The remaining notes are on the crystal's structure and ground state.", "A real form can lie above another if it is made at high pressure or temperature. DFT can also misrank two forms, as r²SCAN puts rutile above anatase, and hcp Co above bcc.", "r²SCAN+U can choose the wrong magnetic order, or give one to a crystal that really has none.", "Where Cu is beyond divalent, the gap and the moments can be false: r²SCAN with a U gave both to LaCuO₃, whose films are paramagnetic metals (Wang et al., arXiv:2504.07369, 2025)."], "caution": "Some of these results are doubtful; see the notes after them.", "structure": {"cell": {"a": 3.853, "c": 11.535}, "sites": [["Sr", "2g", 0, 0, 0.3062], ["Gd", "1a", 0, 0, 0], ["Cu", "2h", 0.5, 0.5, 0.1417], ["Ru", "1d", 0.5, 0.5, 0.5], ["O", "2e", 0, 0.5, 0.5], ["O", "2h", 0.5, 0.5, 0.3325], ["O", "4i", 0, 0.5, 0.1281]], "relaxed_in": "r²SCAN+U (U = 3 eV on Cu)", "starting_structure": "a calculated one from the Materials Project"}, "values": {"neel_temperature_K": null}, "ground_state": {"method": "r²SCAN+U", "program": "dft", "energy_above_hull_meV_per_atom": 28, "magnetic_order": "antiferromagnetic"}, "notes_on_the_results": {"notes": ["Since this calculation closes the gap, none of the figures below is given as a value.", "In this calculation it is a metal, although the ground state has a gap, so what follows are a metal's couplings and may be far from the insulator's. Its spins are Gd 6.96 and Ru 2.67 μB, with what they induce around them. The moments on Cu (0.50 μB) and O2 (0.15 μB) count as induced, and not as spins.", "The chief couplings in meV, each with the first atom's number of such neighbours and how their spins lie: Gd–Gd −0.30 (4 at 3.85 Å, opposed); Ru–Ru −27.0 (4 at 3.85 Å, opposed), +1.0 (4 at 5.45 Å, parallel), −2.2 (4 at 7.71 Å, parallel); Gd–Ru +0.02 (8 at 6.38 Å, half opposed).", "All of one atom's couplings add up to: Gd +1.26, Ru +107 meV. In such a sum each counts as positive where it favours this order. The model fades them out between 7 and 14 Å, and each sum is of the faded ones, though the chief couplings are given whole. In the model, parallel spins lie 56 meV per spin above this order, with the structure held.", "In the model this order is stable against every small turn, so no spiral, canting or other order lies lower.", "In a classical Monte Carlo (UppASD) it orders at 151 K, against 416 K in mean field. Near its ordering temperature its more weakly coupled spins have lost most of their order, which loosens the ties among the rest. So that temperature is from a second Monte Carlo, on a larger sample that is shaped for the stiffness left there. It is only an estimate, and may be the temperature at which the order spreads across one of that sample's layers. In one direction its order has next to no stiffness, since its layers or chains are hardly coupled or since couplings cancel, and a lone layer or chain of such spins never quite orders. So the Monte Carlo's figure is only an estimate: the temperature at which the order spreads across the finite sample that was simulated, or across one of its layers. Whether and where the real crystal orders would depend on its anisotropy and on quantum fluctuations, which are left out. The Curie–Weiss temperature is −60 K.", "Magnons, by UppASD's linear spin-wave theory without anisotropy: their band is 89 meV wide, and a softer mode lies below the long waves, so no speed is given for them. The higher magnons would be broadened by the electrons' spin flips.", "The remaining notes are on the crystal's structure and ground state.", "Another structure of this formula, one from the Materials Project in space group P4/mbm, lies 13 meV per atom below the crystal.", "The crystal has moments on Ru, which has no U, and in our tests on such compounds the gap in r²SCAN+U was typically a third of HSE06's.", "The ground state leaves out spin–orbit coupling, which is strong on Ru, and can change or remove the moments, and with them the order and any gap."]}, "run_times": {"this_property": ["r²SCAN single point (28 atoms, 75 k-points, spin-polarised, light settings): 62 s on 16 vCPUs (Intel Xeon).", "r²SCAN single point with exchange couplings (28 atoms, 243 k-points, spin-polarised): 25 min on 32 vCPUs (AMD EPYC).", "UppASD, classical Heisenberg Monte Carlo temperature scan with the model's ground state and spin waves (4 spins and 268 couplings per cell, supercells of some thousands of spins): 36 s on 16 vCPUs (Intel Xeon).", "UppASD, classical Heisenberg Monte Carlo temperature scan on a larger sample (a supercell of some tens of thousands of spins): 3.7 min on 16 vCPUs (AMD EPYC).", "Together these used 15 vCPU-hours."]}}